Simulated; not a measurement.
{"formula": "NiAl2O4", "space_group": "Imma", "property": "vacancy", "of": {"defect": "Al vacancy", "charge": 0}, "method": {"name": "r²SCAN+U (U = 2.4 eV on Ni) supercell, relaxed in a fixed cell", "program": "dft"}, "notes": ["Only the neutral defect was calculated, though in a crystal with a gap a charged one may cost less.", "An element's sites are numbered in the order in which the structure lists them.", "The remaining notes are on the crystal's structure and ground state.", "In our tests on oxides of divalent Mn or Ni, the gap in r²SCAN with a U was mostly too narrow, by up to 1.8 eV.", "r²SCAN+U can choose the wrong magnetic order, or give one to a crystal that really has none.", "With a U, an order of the d orbitals can distort a crystal far more than it really does."], "caution": "The crystal's structure or ground state is in some doubt; see the notes after the results.", "structure": {"cell": {"a": 5.693, "b": 5.859, "c": 7.938}, "sites": [["Ni", "4e", 0, 0.25, 0.634], ["Al", "4a", 0, 0, 0], ["Al", "4c", 0.25, 0.25, 0.25], ["O", "8h", 0, 0.0357, 0.2382], ["O", "8i", 0.2213, 0.25, 0.0096]], "relaxed_in": "r²SCAN+U (U = 2.4 eV on Ni)", "starting_structure": "a calculated one from the Materials Project"}, "values": {"formation_energy_with_its_atom_put_in_its_element_eV": null, "element_as": null, "change_of_net_moment_muB": null}, "ground_state": {"method": "r²SCAN+U", "program": "dft", "energy_above_hull_meV_per_atom": 61, "magnetic_order": "antiferromagnetic"}, "notes_on_the_results": {"notes": ["Its energy isn't settled. It changes how the orbitals are filled over 5.0 Å away, so the supercell has left the crystal's state. In a supercell of 112 atoms that repeats every 11.4 Å, the calculation gave 11.00 eV for the vacancy on Al2, against fcc Al (space group Fm-3m). The cell's net moment changed by 1.00 μB. A lone vacancy's energy in this crystal may be very different, so nothing here counts as a value. A learned potential (PET-OMat) gave DFT its first guess. Two further starting structures for DFT, on one of the sites, had a new bond between two of the vacancy's anions. Those gave no clearly lower form.", "The remaining notes are on the crystal's structure and ground state.", "The crystal's relaxation began in space group Fd-3m with 14 atoms in the primitive cell, and didn't keep that symmetry.", "The crystal lies 61 meV per atom above another structure of this formula, one from OQMD in space group P4_122."]}, "run_times": {"this_property": ["The learned potential PET-OMat, relaxations of a supercell with a vacancy (111 atoms, 2 defect positions): 83 s on 16 vCPUs (Intel Xeon).", "r²SCAN+U relaxation in a fixed cell, 14 runs (8 k-points, spin-polarised): from 3.4 min (111 atoms, 11 steps) to 26 min (111 atoms, 27 steps) on 16 vCPUs, summing to 3.1 h.", "r²SCAN+U single point, 2 runs (28 atoms, spin-polarised): 13 s (64 k-points) and 16 s (32 k-points) on 4 vCPUs.", "r²SCAN+U single point, 5 runs (16 k-points, spin-polarised): from 3.1 min to 3.8 min (both of those: 111 atoms) on 16 vCPUs (AMD EPYC), summing to 17 min.", "Together these used 55 vCPU-hours.", "Its runs, timed or not, include those on the perfect crystal, but not any shared ones behind its element's energy."]}}